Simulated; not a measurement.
{"formula": "AcZrSbO6", "space_group": "P-31c", "property": "relaxed structure and formation energy", "method": {"name": "r²SCAN", "program": "dft", "known_error": "On oxides and halides in our tests, it missed measured formation enthalpies by 0.07 eV per atom and volumes by 1% on average."}, "notes": ["A learned potential took the relaxation's first steps, and DFT finished it. No distortion of lower symmetry was looked for, except any that an order of spins or orbitals brings, so the crystal may be unstable against one.", "The values with spin–orbit coupling rest on a further run, with no atom moved. All the others leave it out.", "The hull is built from a list of measured and predicted phases of these elements, in the same method. Most of those were relaxed by a learned potential and then loosely by DFT, which in a few left the potential's cell as it was.", "In our tests the cohesive energies of 22 transition metals missed by 0.4 eV per atom on average, and a compound carries its elements' errors in proportion.", "Our list of phases has no other structure of this formula, so none was compared.", "Actinium has no stable isotope, so this crystal is radioactive.", "The gap in r²SCAN is typically 20 to 30% too narrow, by our tests."], "values": {"formation_energy_eV_per_atom": -2.943, "energy_above_hull_meV_per_atom": 35, "cohesive_energy_eV_per_atom": 6.14, "band_gap_eV": 4.12, "gap_is_direct": true, "least_direct_gap_eV": 4.12, "density_g_per_cm3": 6.51, "volume_Å3_per_atom": 15.19, "magnetic_order": "none", "formation_energy_with_spin_orbit_eV_per_atom": -2.937, "band_gap_with_spin_orbit_eV": 4.06, "least_direct_gap_with_spin_orbit_eV": 4.06, "dimensions_of_bonding": 3, "is_polar": false, "nearest_neighbours_Å": {"Sb–O": 1.99, "Zr–O": 2.1, "Ac–O": 2.56}, "neighbours": {"Ac": "6 O at 2.56 Å [AcO₆ octahedron]", "Zr": "6 O at 2.10 Å [ZrO₆ octahedron, angles 77 to 95°]", "Sb": "6 O at 1.99 Å [SbO₆ octahedron, angles 82 to 95°]", "O": "1 Sb at 1.99 Å, 1 Zr at 2.10 Å (Sb–O–Zr 100°) and 1 Ac at 2.56 Å"}, "shortest_distances_of_other_pairs_Å": {"Zr–Sb": 3.15}, "lowest_mixture_of_other_formulas": [{"formula": "AcSbO4", "space_group": "P2_1/c", "share_of_atoms": 0.667, "formation_energy_eV_per_atom": -2.596, "structure_is_by_analogy": true}, {"formula": "ZrO2", "space_group": "P2_1/c", "share_of_atoms": 0.333, "formation_energy_eV_per_atom": -3.742, "structure_is_from": "the Materials Project"}], "energy_above_that_mixture_meV_per_atom": 35}, "structure": {"cell": {"a": 5.448, "c": 10.641}, "sites": [["Ac", "2b", 0, 0, 0], ["Zr", "2c", "1/3", "2/3", 0.25], ["Sb", "2d", "2/3", "1/3", 0.25], ["O", "12i", 0.0155, 0.3818, 0.6449]], "relaxed_in": "r²SCAN", "before_relaxation": {"source": "a calculated one from the Alexandria database", "space_group": "P-31c", "cell": {"a": 5.506, "c": 10.676}, "sites": [["Ac", "2b", 0, 0, 0], ["Zr", "2c", "1/3", "2/3", 0.25], ["Sb", "2d", "2/3", "1/3", 0.25], ["O", "12i", 0.0152, 0.3799, 0.644]]}}, "notes_on_the_results": {"notes": ["Through its 6 O, Ac shares corners with 6 Zr and 6 Sb. Through its 6 O, Zr shares edges with 3 Sb, and corners with 6 Ac. Through its 6 O, Sb shares edges with 3 Zr, and corners with 6 Ac.", "The formation energy is relative to fcc Ac, ω-Zr (lower in r²SCAN than its usual form), rhombohedral Sb and O₂ molecules.", "No moments survive from a start with parallel spins.", "The band gap is direct, at Γ."]}, "run_times": {"relaxation_and_ground_state": ["The learned potential PET-MAD, first guess at the structure, which DFT may not use (18 atoms): 19 s on 4 vCPUs (AMD EPYC).", "r²SCAN single point, 3 runs (18 atoms): from 13 s (32 k-points) to 48 s (48 k-points, spin-polarised) on 4 vCPUs (Intel Xeon), summing to 91 s.", "r²SCAN relaxation (18 atoms, 48 k-points, 6 steps): 73 s on 4 vCPUs (Intel Xeon).", "r²SCAN single point with band energies, 2 runs (18 atoms, 48 k-points): 22 s (bands at 9 k-points) and 36 s (bands at 35 k-points) on 4 vCPUs (Intel Xeon).", "r²SCAN+SOC single point with band energies (18 atoms, 32 k-points, bands at 7 k-points): 38 s on 16 vCPUs (Intel Xeon).", "Together these used 26 vCPU-minutes."]}}